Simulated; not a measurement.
{"formula": "V0.375Ge0.625O2", "space_group": "P4_2/mnm", "property": "random alloy", "of": {"alloy": "V1-xGexO2", "x": 0.625}, "method": {"name": "r²SCAN+U (U = 1 eV on V) on a special quasirandom cell of 48 atoms, at 0 K and without the entropy of mixing; the gap is HSE06's without spin–orbit coupling, from that cell's highest filled level to its lowest empty one", "program": "The DFT code, and icet 4.0 for the arrangement", "known_error": "In our tests on seven magnetic oxides of Ti or V, HSE06's gap was 0.9 to 2.2 eV wider than the measured one."}, "notes": ["The gap is that of one small arrangement, whose outermost levels may lie on a few atoms, so it can differ in a larger cell.", "HSE06 can hold up the moments of an open d shell, and open a false gap in a compound that is really a metal, or make a real gap far too wide.", "r²SCAN+U can choose the wrong magnetic order for an end member, or give one to a crystal that really has none.", "In so small a cell the nearest of the shared sites are filled in an ordered way, and not at random.", "The distances are means over each shared site's 6 nearest atoms.", "The formation energy is relative to diamond Ge, V's fitted energy and O₂'s fitted energy.", "Our list of phases has no other structure of this formula, so none was compared."], "caution": "Some of these results are doubtful; see the notes after them.", "structure": {"cell": {"a": 4.413, "c": 2.926}, "sites": [[{"V": 0.375, "Ge": 0.625}, "2a", 0, 0, 0], ["O", "4f", 0.3041, 0.3041, 0]], "relaxed_in": "r²SCAN+U", "starting_structure": "one between the relaxed VO2 and GeO2, both begun in the structure of VO2, which is a calculated one from the Materials Project"}, "values": {"band_gap_eV": 2.76, "mixing_energy_meV_per_atom": -4.5, "interaction_parameter_eV_per_shared_site": -0.058, "formation_energy_eV_per_atom": -2.124, "net_spin_moment_μB_per_atom": 0.12, "mean_sizes_of_spin_moments_in_atomic_spheres_μB": {"V": 0.82}, "density_g_per_cm3": 5.62, "volume_Å3_per_atom": 9.5, "volume_above_vegards_law_percent": -0.2, "mean_nearest_neighbour_distances_Å": {"V–O": 1.92, "Ge–O": 1.89}}, "ground_state": {"method": "r²SCAN+U", "program": "dft", "energy_above_hull_meV_per_atom": 3}, "notes_on_the_results": {"notes": ["Among measured and predicted phases the hull is of Ge2VO6 (P4_2/mnm) and VO2 (Pbca), and lies 7 meV per atom below the end members in this structure, from which the mixing energy is taken.", "The cell's spins were started in the ferromagnetic order that was found for VO2, with its ions' orbitals filled as in the end members. No other start was tried, so a lower state may exist, and a real alloy's spins may be disordered. The mixing energy is taken from each end member's own lowest state, which for GeO2 has no moments.", "A U can give moments to a compound with one d electron that really has none, as it does the metal SrVO₃, and VO₂, whose ions really pair. An end member here has similarly small moments, so the alloy's values may share that doubt.", "The structure is the supercell's average, in VO2's symmetry, and the atoms lie up to 0.05 Å from its sites. A learned potential took the relaxation's first steps, and DFT finished it."]}, "run_times": {"this_property": ["r²SCAN+U single point, 25 runs: from 2 s (6 atoms, 300 k-points, light settings) to 67 s (24 atoms, 100 k-points, spin-polarised, light settings) on 4 vCPUs, summing to 8.5 min.", "r²SCAN+U single point, 8 runs (spin-polarised): from 7 s (24 atoms, 80 k-points, light settings) to 1.8 min (48 atoms, 100 k-points) on 16 vCPUs (AMD EPYC), summing to 3.7 min.", "r²SCAN+U search for the lowest filling of the orbitals, 2 runs (spin-polarised, light settings): 24 s (24 atoms, 18 k-points) and 33 s (6 atoms, 54 k-points) on 4 vCPUs (AMD EPYC).", "r²SCAN+U relaxation, 3 runs (6 atoms): from 16 s (648 k-points, 6 steps) to 26 s (300 k-points, spin-polarised, 7 steps) on 4 vCPUs (AMD EPYC), summing to 60 s.", "r²SCAN+U relaxation, 4 runs (spin-polarised): from 27 s (12 atoms, 160 k-points, 6 steps) to 9.2 min (48 atoms, 50 k-points, 6 steps) on 16 vCPUs (AMD EPYC), summing to 14 min.", "r²SCAN+U single point with band energies, 5 runs (spin-polarised): from 15 s (12 atoms, 330 k-points, bands at 197 k-points) to 4.5 min (48 atoms, 100 k-points, bands at 68 k-points) on 16 vCPUs (AMD EPYC), summing to 12 min.", "r²SCAN+U single point with band energies (12 atoms, 330 k-points, bands at 7 k-points, spin-polarised): 56 s on 4 vCPUs (AMD EPYC).", "The learned potential PET-MAD, first guess at the structure, which DFT may not use (24 atoms): 11 s on 4 vCPUs (Intel Xeon).", "r²SCAN single point, 4 runs: from 5 s (6 atoms, 648 k-points) to 26 s (24 atoms, 168 k-points) on 4 vCPUs (AMD EPYC), summing to 79 s.", "r²SCAN relaxation, 2 runs (24 atoms, 42 k-points): 9 s (4 steps) and 16 s (7 steps) on 16 vCPUs (AMD EPYC).", "r²SCAN relaxation, 2 runs (24 atoms): 20 s (30 k-points, 2 steps) and 80 s (36 k-points, 9 steps) on 4 vCPUs (AMD EPYC).", "r²SCAN single point with band energies, 2 runs (6 atoms, 648 k-points): 5 s (bands at 3 k-points) and 6 s (bands at 118 k-points) on 4 vCPUs (AMD EPYC).", "The learned potential PET-OMat, relaxations of the shaken end members, with the choice of their supercell (48 atoms): 20 s on 4 vCPUs (Intel Xeon).", "icet and the learned potential PET-OMat, search for a special quasirandom structure, and its relaxation to start DFT from (48 atoms): 17 s on 4 vCPUs (Intel Xeon).", "HSE06 single point with band energies (48 atoms, 36 k-points, bands at 3 k-points, spin-polarised): 9.4 min on 32 vCPUs (AMD EPYC).", "Together these used 14 vCPU-hours.", "Its runs, timed or not, include those on its pure end members."]}}